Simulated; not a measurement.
{"formula": "Ba4SrTe5", "space_group": "I4/mmm", "property": "Bader charges", "method": {"name": "r²SCAN+rVV10, with Bader's analysis of the density", "program": "our DFT code", "known_error": "In our tests on over 100 crystals, our DFT code's and VASP's mean charges of an element differed by 0.01 e in the median, and by about 0.3 e at most, in perchlorates, where our DFT code's match a calculation with all the electrons."}, "notes": ["Sites are numbered by element in the order of the structure's list, and are given only where an element's atoms differ by 0.05 e or more.", "A Bader charge is not an oxidation state: in a salt it's usually smaller, and in an alloy it also counts how the atoms share the space.", "Our own script averages the atoms' charges, and gives any maximum of the density on a bond between two like atoms of a non-metal or metalloid to those atoms.", "The values leave out spin–orbit coupling.", "The remaining notes are on the crystal's structure and ground state.", "The gap in r²SCAN+rVV10 is typically 20 to 30% too narrow, by our tests.", "With spin–orbit coupling a gap in r²SCAN+rVV10 is usually too narrow, so it needn't be nearer the real one than the gap without."], "structure": {"cell": {"a": 4.92, "c": 34.728}, "sites": [["Ba", "4e", 0, 0, 0.199], ["Ba", "4e", 0, 0, 0.4013], ["Sr", "2a", 0, 0, 0], ["Te", "2b", 0, 0, 0.5], ["Te", "4e", 0, 0, 0.0973], ["Te", "4e", 0, 0, 0.3001]], "relaxed_in": "r²SCAN+rVV10", "starting_structure": "a calculated one from the Alexandria database"}, "values": {"mean_charges_e": {"Ba": 1.41, "Sr": 1.51, "Te": -1.43}, "charges_of_unlike_sites_e": {"Te1": -1.48, "Te2": -1.43, "Te3": -1.41}, "mean_basin_volumes_Å3": {"Ba": 29.4, "Sr": 22.2, "Te": 56.1}}, "ground_state": {"method": "r²SCAN+rVV10", "program": "our DFT code", "energy_above_hull_meV_per_atom": 11, "magnetic_order": "none"}, "notes_on_the_results": {"notes": ["The remaining notes are on the crystal's structure and ground state.", "Another structure of this formula, one built by analogy with a form of Ba₄CaTe₅, in space group R-3m, lies 6 meV per atom below the crystal."]}, "run_times": {"this_property": ["Our DFT code, r²SCAN+rVV10 single point with Bader charges (10 atoms, 128 k-points): 35 s on 4 vCPUs (AMD EPYC)."]}}